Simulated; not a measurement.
{"film": "amorphous In–Ga–Zn oxide (In:Ga:Zn = 1:4:1)", "defect": "one H in an oxygen vacancy", "method": "Plane-wave PAW DFT in VASP 6.6.1, with the potentials In_d, Ga_d_GW, Zn, O and H, at 450 eV, in a periodic amorphous cell of about 72 metal atoms, made self-consistent at the one k-point (¼, ¼, ¼). Each run begins with a rough one in PBEsol, which in a charged cell gives a BRMIX warning, as it starts from neutral atoms. Every run is a single point at a structure that r²SCAN relaxed in our DFT code, in a cell that a learned potential had quenched. A defect's structure is a minimum from a search about one site. It needn't be the lowest there, nor its charge the stable one. The cell has one defect for about 100 O, and a uniform background cancels any charge. Its O are matched to the perfect film's by the least movement, which also names any vacant site, and a distance from the defect is from the nearest of that site and its H. r²SCAN and LAK are meta-GGAs, and HSE06 is a screened hybrid. A quadrupole coupling, as NMR sees it, is C_Q = eQV_zz/h, where V_zz is the largest principal value in size of the electric field gradient at the nucleus, with the atoms at rest and no spin. η is that tensor's asymmetry, from 0 to 1, and near 1 the sign of C_Q means little. Q is 2.85783 for ²H, −25.58 for ¹⁷O, 772 for ¹¹⁵In, 107 for ⁷¹Ga and 122 for ⁶⁷Zn, in mb (Pyykkö, Mol. Phys. 116, 1328, 2018), the last good to 8%. The cores are frozen, so their polarisation is left out. The atoms described are any H, any hydroxyl's O, the nearest metal to any H on metal and, where electrons are trapped, the nearby metal or pair of metals whose spheres gain most s electrons in r²SCAN. Beside an H, those must also match the metals that hold the electrons in our DFT code. If that leaves no O or no metal, the most changed one is added, which is that within 4 Å whose 1s level the defect moves most, up or down. In, Ga and Zn count as bonded to O within 2.65, 2.35 and 2.5 Å, and to H within 2.45, 2.2 and 2.25, and H to O within 1.3.", "film's_making": "The film is modelled by 8 cubic, periodic and stoichiometric cells of 174 atoms, with no surface and no hydrogen of their own. A learned potential cooled each from a melt, at 10 K/ps from 1,900 to 700 K, at no pressure. r²SCAN relaxed the cells to zero pressure, though a cube keeps a shear stress of about 1 GPa, and aged them: it put a vacancy (neutral, and +2) or a proton at each O, or a hydride beside each metal atom, relaxed, undid that and relaxed again, and kept any form that was over 0.04 eV lower with no O–O or metal–metal bond. A wider search can still find lower ones. A sputtered or ALD film isn't made so, and its structure may differ.", "known_errors": "Against PySCF's r²SCAN with all electrons in 11 small molecules, the gradients at In, Ga and Zn were on average 10 to 12% too small with the usual potentials, and 2 to 4% with semicore ones, which free the next s and p shells. With either they were about 4% too small at O, and 3% too large at H. In four cells of amorphous InGaZnO₄, semicore potentials raised In's by 10%, Ga's by 9% and Zn's by 4%. No value here is corrected for that. In five defects' cells with the usual potentials, a cutoff of 600 eV or four k-points moved an element's in r²SCAN by under 1% on average. No larger cell was tried, and no second code has repeated a film.", "lab_check": "Against seven measured couplings of Zn, Ga and O in crystalline oxides and hydroxides, r²SCAN's median miss was 20%, which misses our bar of 15%, LAK's 20% and HSE06's 18%. r²SCAN's were 20 to 26% too small at three Ga, 43% at the one Zn, and up to 17% too large at three O. With semicore potentials, which we tried afterwards, its median miss was 18%. We found none at In or H, or in a film.", "series": "Quadrupole couplings: single H atoms in oxygen vacancies in amorphous In–Ga–Zn oxide (In:Ga:Zn = 1:4:1)", "cell": {"name": "cell 8, site 169", "atoms_with_no_defect": "In12 Ga48 Zn12 O102", "side_Å": 12.8, "film's_density_g/cm³": 5.53}, "charge": "−1", "hydrogen_is": "H on metal", "metals_about_the_vacant_site_in_the_perfect_film": "InGa2Zn", "atoms_within_4_Å_of_the_defect_or_described_below,_by_their_numbers_in_this_cell,_xyz_in_Å": "the vacant site: -0.17 0.30 -0.44; H 173: 0.00 0.00 0.00; In 5: -1.27 -0.88 0.99; Zn 62: 1.70 -0.49 -0.75; Ga 58: -0.27 -0.35 -2.56; O 155: 0.24 -0.85 2.58; Zn 71: 1.35 0.80 2.26; O 92: 2.42 -0.69 1.11; Ga 36: 0.30 3.02 -0.09; O 85: 0.21 -2.75 0.53; O 97: -1.37 -1.81 -1.97; O 95: -1.28 2.68 0.80; O 83: -3.01 -0.15 0.11; O 124: 1.60 2.28 0.96; O 149: 0.37 2.78 -1.98; O 165: 2.58 1.11 -1.50; Ga 22: 1.50 -2.20 1.87; O 125: 1.63 -2.05 -1.94; O 171: -2.40 2.24 -2.14; O 104: -2.29 0.51 2.57; Ga 39: -0.82 2.26 -3.36; O 127: -1.54 0.57 -3.88; In 9: -0.01 -3.41 -1.47; Ga 45: 3.14 2.10 -0.06; Ga 51: 2.08 2.09 -3.03; O 142: -2.07 -2.63 1.98; Ga 48: -1.69 2.34 2.67; O 123: -0.11 1.63 3.59", "about_this_form": ["A wider search in r²SCAN has since found a lower form at this site and charge.", "In r²SCAN this form's highest filled level lies over the conduction edge or within 0.3 eV of it, so in a larger cell the band may take its electrons.", "Its H is bonded as at charge +1, and metals nearby trap the two further electrons. Except in Ga-rich films with no In, such forms nearly always lie over their site's form at +1 in HSE06, even with the Fermi level at the conduction edge."], "nuclei": [{"nucleus": "²H of atom 173", "is": "an H on metal", "neighbours_(and_how_many_O_each_metal_has)": "In at 1.84 Å (5 O), Zn at 1.92 Å (3 O); nearest O at 2.73 and 2.75 Å", "C_Q_MHz": {"r²SCAN": 0.048, "LAK": 0.05, "HSE06": 0.05}, "η": {"r²SCAN": 0.2, "LAK": 0.19, "HSE06": 0.21}}, {"nucleus": "¹⁷O of atom 83", "is": "the most changed O within 4 Å", "neighbours_(and_how_many_O_each_metal_has)": "Ga at 1.81 Å (4 O), In at 2.08 Å (5 O), In at 2.15 Å (6 O)", "from_the_defect_Å": 2.93, "in_the_perfect_film": "Ga at 1.87 Å (4 O), Ga at 1.95 Å (5 O), In at 2.14 Å (6 O), In at 2.50 Å (6 O)", "moved_from_there_Å": 0.3, "in_the_perfect_film_in_r²SCAN": {"C_Q_MHz": 3.99, "η": 0.19}, "C_Q_MHz": {"r²SCAN": 3.14, "LAK": 2.84, "HSE06": 3.35}, "η": {"r²SCAN": 0.69, "LAK": 0.72, "HSE06": 0.68}}, {"nucleus": "¹¹⁵In of atom 5", "is": "the nearest metal to an H on metal", "neighbours": "O at 2.08, 2.16, 2.20, 2.34 and 2.43 Å; H at 1.84 Å; nearest metal Ga at 3.19 Å", "from_the_defect_Å": 1.84, "in_the_perfect_film": "O at 2.11, 2.12, 2.14, 2.25, 2.27 and 2.28 Å; nearest metal Ga at 2.90 Å", "moved_from_there_Å": 0.11, "in_the_perfect_film_in_r²SCAN": {"C_Q_MHz": 154, "η": 0.9}, "C_Q_MHz": {"r²SCAN": 339, "LAK": 338, "HSE06": 355}, "η": {"r²SCAN": 0.27, "LAK": 0.27, "HSE06": 0.27}}, {"nucleus": "⁷¹Ga of atom 58", "is": "a metal with a share of the trapped electrons", "neighbours": "O at 1.92 and 2.04 Å; nearest metal Zn at 2.68 Å", "from_the_defect_Å": 2.22, "in_the_perfect_film": "O at 1.88, 1.92, 1.95, 1.97 and 1.99 Å; nearest metal Ga at 2.79 Å", "moved_from_there_Å": 1.71, "s_electrons_gained_in_r²SCAN": 0.36, "in_the_perfect_film_in_r²SCAN": {"C_Q_MHz": 13.3, "η": 0.27}, "C_Q_MHz": {"r²SCAN": 33.3, "LAK": 34.3, "HSE06": 33.8}, "η": {"r²SCAN": 0.92, "LAK": 0.95, "HSE06": 0.96}}], "other_atoms_within_4_Å": {"columns": "the atom (and its neighbours), its distance from the defect in Å, C_Q in MHz in the perfect film in r²SCAN, the same here in r²SCAN, LAK and HSE06, and η here in r²SCAN", "rows": ["Zn 62 (3 O and 1 H, was 4 O) 1.92 20.1 18.8 19.0 19.2 0.48", "O 155 (In2GaZn) 2.73 1.62 -2.00 -1.87 -2.15 0.68", "Zn 71 (5 O) 2.75 -17.5 -13.6 -13.9 -13.9 0.72", "O 92 (Ga2Zn2) 2.75 4.51 3.97 3.79 4.01 0.33", "Ga 36 (4 O) 2.78 13.9 17.5 17.6 18.5 0.45", "O 85 (In2Ga2) 2.81 -1.55 -2.33 -2.20 -2.42 0.75", "O 97 (InGa2) 2.87 5.40 3.67 3.45 3.73 0.78", "O 95 (InGa2) 2.91 6.35 6.12 5.73 6.34 0.81", "O 124 (Ga2Zn) 2.94 4.60 4.83 4.50 4.97 0.47", "O 149 (Ga3Zn) 2.97 -3.83 -3.47 -3.34 -3.61 0.32", "O 165 (Ga2Zn) 3.05 5.37 5.52 5.29 5.62 0.60", "Ga 22 (5 O, was 6 O) 3.25 20.6 17.4 17.7 17.8 0.68", "O 125 (InGaZn) 3.26 5.02 4.25 4.04 4.54 0.60", "O 171 (In2Ga2, was InGa2) 3.41 3.40 3.70 3.55 3.77 0.52", "O 104 (In3Ga) 3.48 3.30 3.01 2.78 3.15 0.14", "Ga 39 (5 O) 3.58 -7.2 -11.1 -11.1 -11.7 0.58", "O 127 (Ga3) 3.71 4.00 2.47 2.39 2.57 0.58", "In 9 (6 O) 3.72 -58 -44 -43 -46 0.03", "Ga 45 (4 O) 3.78 -4.8 -5.0 -5.0 -5.1 0.24", "Ga 51 (5 O) 3.86 -19.7 -21.3 -21.5 -22.2 0.66", "O 142 (In2Ga) 3.89 4.86 4.89 4.58 5.13 0.38", "Ga 48 (5 O) 3.93 10.0 -14.0 -14.0 -14.4 0.79", "O 123 (InGa2Zn) 3.94 1.65 1.43 1.30 1.55 0.97"]}, "run_times": ["r²SCAN ground state, with core levels and field gradients, in VASP, 2 runs (174 atoms): 487 to 799 s each on 16 vCPUs (AMD EPYC).", "LAK ground state, with core levels and field gradients, in VASP (174 atoms): 894 s on 16 vCPUs (Intel Xeon).", "HSE06 ground state, with core levels and field gradients, in VASP (174 atoms): 3,182 s on 16 vCPUs (AMD EPYC)."]}